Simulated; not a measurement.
{"formula": "InSn2Br5", "space_group": "I4/mcm", "property": "dielectric response", "method": {"name": "r²SCAN perturbation theory for the field, and r²SCAN+rVV10 finite displacements for the vibrations, at 0 K", "program": "dft", "known_error": "In our tests against measurements, in r²SCAN, electronic permittivities of main-group and closed-shell compounds were typically 4% too high (65 crystals)."}, "notes": ["The indices and the reflectance, at normal incidence, hold well below the gap and above the vibrations, and the polarisability is by Clausius and Mossotti's relation. A single permittivity is a mean over directions, and the single index and the reflectance follow from the mean electronic permittivity. The principal indices are listed lowest first, and the birefringence is their spread.", "Tensors have x along a and y in the plane of a and b, and a Born tensor is that of the atom at its site's listed position, with a row for each direction of the field. An element's sites are numbered in the structure's order.", "The listed frequencies are harmonic, at Γ and transverse, with each degenerate set given once, and a negative one is imaginary. Stability away from Γ wasn't calculated.", "The values leave out spin–orbit coupling.", "The remaining notes are on the crystal's structure and ground state.", "The gap of a halide in r²SCAN+rVV10 is typically 25 to 35% too narrow, by our tests."], "caution": "Some of these results are doubtful; see the notes after them.", "values": {"static_permittivity": null, "electronic_permittivity": 6.01, "ionic_permittivity": null, "refractive_index": 2.45, "principal_refractive_indices": [2.316, 2.518, 2.518], "birefringence": 0.202, "reflectance_below_the_gap": 0.177, "electronic_polarisability_Å3_per_formula_unit": 36.4, "static_permittivity_tensor": null, "electronic_permittivity_tensor": [[6.34, 0, 0], [0, 6.34, 0], [0, 0, 5.36]], "born_charges_e": [{"site": "In", "mean": 2.36, "tensor": [[2.21, 0, 0], [0, 2.21, 0], [0, 0, 2.67]]}, {"site": "Sn", "mean": 3.72, "tensor": [[4.18, -0.25, 0], [-0.25, 4.18, 0], [0, 0, 2.79]]}, {"site": "Br1", "mean": -2.49, "tensor": [[-3.13, 0.2, 0], [-0.2, -3.13, 0], [0, 0, -1.21]]}, {"site": "Br2", "mean": -1.83, "tensor": [[-1.86, -0.01, -0.18], [-0.01, -1.86, -0.18], [-0.12, -0.12, -1.76]]}], "infrared_active_frequencies_cm-1": [-5, 31, 40, 51, 73, 75, 82, 98, 121, 148, 158], "permittivity_that_each_adds": null, "other_optical_frequencies_cm-1": [24, 37, 38, 44, 48, 54, 54, 58, 63, 70, 74, 77, 78, 78, 89, 93, 108, 111, 128, 136, 146, 174], "highest_polar_longitudinal_frequency_cm-1": 183}, "structure": {"cell": {"a": 8.277, "c": 14.22}, "sites": [["In", "4a", 0, 0, 0.25], ["Sn", "8h", 0.1742, 0.6742, 0], ["Br", "4c", 0, 0, 0], ["Br", "16l", 0.1605, 0.6605, 0.3602]], "relaxed_in": "r²SCAN+rVV10", "starting_structure": "a calculated one from the Materials Project"}, "ground_state": {"method": "r²SCAN+rVV10", "program": "dft", "energy_above_hull_meV_per_atom": 0, "magnetic_order": "none"}, "notes_on_the_results": {"notes": ["The static permittivity is too unsure to count as a result. A polar vibration, at 5i cm⁻¹, is too near zero to tell whether the crystal would distort, since for such a vibration a real frequency under 20 cm⁻¹ can't be told from an imaginary one. From the electrons and the real vibrations alone, the static permittivity would be 8.36 in the plane of a and b and 27.7 along c, with a mean of 14.8. That leaves out a polar vibration that came out imaginary or at zero, so a real crystal's value may be far higher for a field along that vibration's dipole.", "The lowest optical vibration's kinetic energy is 46% Br and 45% Sn, and the highest one's 55% Br and 45% Sn.", "By site, the lowest vibration's kinetic energy is 45% Sn, 28% Br2 and 18% Br1.", "The structure's symmetry forbids piezoelectricity."]}, "run_times": {"this_property": ["r²SCAN+rVV10 finite-difference Γ-point phonons with their ground state (16 atoms, 32 k-points): 55 s on 16 vCPUs (Intel Xeon).", "r²SCAN DFPT permittivity and Born charges with their ground state (16 atoms, 32 k-points, further k-points of its own for the field's response): 27 s on 16 vCPUs (AMD EPYC).", "Together these used 22 vCPU-minutes."]}}